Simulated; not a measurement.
{"series": "Permittivity and gap: rutile TiO₂ with n times 1 Al for Ti and 1 F for O, in the lowest arrangement found, stress-free", "what_changes": "the share", "about": "These values are gathered from the members' own records, and the series may have further members that aren't given here. A pair of members is compared in the methods that have both. The methods disagree on it if two put it in opposite orders, each by more than any stated margin, and it's otherwise too close to tell if one is within that margin. Signs are counted likewise. A percentage is null where the mean size is within the margin. Agreement between methods doesn't show that they're right.", "quantities": [{"quantity": "1000 over the mean static permittivity", "methods_and_checks": [{"for": ["n = 0"], "about": "DFT in VASP at 0 K, in small ordered cells, from structures that the learned potential PET-MAD proposed. Each functional has its own relaxations. A ferroelectric cell's permittivity is that of one frozen domain. So a dopant or strain that makes it more polar can lower it here, and yet raise it at room temperature, by bringing the Curie point nearer. No such permittivity has a check against measurements. Of the checks against measurements that bear on such cells, r²SCAN+rVV10 passed 1 and missed 2, as the members' records say. Undoped rutile TiO₂ is much too soft here. Its permittivity in r²SCAN+rVV10 is about 270 along a and 440 along c, against a measured 90 and 167 at room temperature, and 115 and 251 at 4 K (Samara and Peercy). So it probably turns polar too readily with strain or dopants. In PBEsol even the stress-free crystal distorts, by its vibration at (½, ½, ¼), which the real one doesn't."}, {"for": ["n = 1 in 16 formula units, Ti₁₅AlO₃₁F", "n = 1 in 8 formula units, Ti₇AlO₁₅F", "n = 2 in 8 formula units, Ti₆Al₂O₁₄F₂"], "about": "DFT in VASP at 0 K, in small ordered cells, from structures that the learned potential PET-MAD proposed. Each functional has its own relaxations. A ferroelectric cell's permittivity is that of one frozen domain. So a dopant or strain that makes it more polar can lower it here, and yet raise it at room temperature, by bringing the Curie point nearer. No such permittivity has a check against measurements. Of the checks against measurements that bear on such cells, r²SCAN+rVV10 passed 1 and missed 3, as the members' records say. It missed the check of changes with doping and alloying. A doped cell is one arrangement in one shape of cell, either of which can decide the sign of a change. Undoped rutile TiO₂ is much too soft here. Its permittivity in r²SCAN+rVV10 is about 270 along a and 440 along c, against a measured 90 and 167 at room temperature, and 115 and 251 at 4 K (Samara and Peercy). So it probably turns polar too readily with strain or dopants. In PBEsol even the stress-free crystal distorts, by its vibration at (½, ½, ¼), which the real one doesn't."}], "members": [{"member": "n = 0", "note": "Its own record lists a doubt.", "r²SCAN+rVV10": 3.1, "PBEsol": 2.1, "LDA": 4.1}, {"member": "n = 1 in 16 formula units, Ti₁₅AlO₃₁F", "note": "By formal charges, its ions' shifts give a polarisation in µC/cm² of 4.1 in r²SCAN+rVV10, 6.6 in PBEsol and 4.1 in the LDA. Its own record lists a doubt.", "r²SCAN+rVV10": 4.9, "PBEsol": 3.2, "LDA": 6.3}, {"member": "n = 1 in 8 formula units, Ti₇AlO₁₅F", "note": "By formal charges, its ions' shifts give a polarisation in µC/cm² of 9.2 in r²SCAN+rVV10, 10.3 in PBEsol and 9 in the LDA. Its own record lists a doubt.", "r²SCAN+rVV10": 11.0, "PBEsol": 8.9, "LDA": 10.5}, {"member": "n = 2 in 8 formula units, Ti₆Al₂O₁₄F₂", "note": "By formal charges, its ions' shifts give a polarisation in µC/cm² of 5.4 in r²SCAN+rVV10, 5.7 in PBEsol and 5.7 in the LDA.", "r²SCAN+rVV10": 20.2, "PBEsol": 17.8, "LDA": 19.4}], "agreement": {"margin": 0.4, "all methods": {"on_each_member's_sign": {"agree": 4, "disagree": 0}, "on_each_pair's_order": {"agree": 6, "disagree": 0}}, "PBEsol against r²SCAN+rVV10": {"on_each_member's_sign": {"agree": 4, "disagree": 0}, "on_each_pair's_order": {"agree": 6, "disagree": 0}, "mean_difference": -1.8, "mean_absolute_difference_as_percent_of_the_mean_size": 18.4, "mean_absolute_difference_in_changes_between_members_as_percent_of_their_mean_size": 8.0}, "LDA against r²SCAN+rVV10": {"on_each_member's_sign": {"agree": 4, "disagree": 0}, "on_each_pair's_order": {"agree": 6, "disagree": 0}, "mean_difference": 0.275, "mean_absolute_difference_as_percent_of_the_mean_size": 9.4, "mean_absolute_difference_in_changes_between_members_as_percent_of_their_mean_size": 14.1}}}, {"quantity": "the permittivity between fields of ±1 MV/cm along the most polarisable axis", "methods_and_checks": [{"for": ["n = 0"], "about": "DFT in VASP at 0 K, in small ordered cells, from structures that the learned potential PET-MAD proposed. Each functional has its own relaxations. Of the checks against measurements that bear on such cells, r²SCAN+rVV10 passed none and missed 1, as the members' records say."}, {"for": ["n = 1 in 16 formula units, Ti₁₅AlO₃₁F", "n = 1 in 8 formula units, Ti₇AlO₁₅F", "n = 2 in 8 formula units, Ti₆Al₂O₁₄F₂"], "about": "DFT in VASP at 0 K, in small ordered cells, from structures that the learned potential PET-MAD proposed. Each functional has its own relaxations. Of the checks against measurements that bear on such cells, r²SCAN+rVV10 passed none and missed 1, as the members' records say. A doped cell is one arrangement in one shape of cell, either of which can decide the sign of a change."}], "members": [{"member": "n = 0", "note": "Its own record lists a doubt.", "r²SCAN+rVV10": 304.0, "PBEsol": 415.0, "LDA": 272.0}, {"member": "n = 1 in 16 formula units, Ti₁₅AlO₃₁F", "note": "The field switches it in PBEsol. Its own record lists a doubt.", "r²SCAN+rVV10": 217.0, "PBEsol": 282.0, "LDA": 197.0}, {"member": "n = 1 in 8 formula units, Ti₇AlO₁₅F", "note": "Its own record lists a doubt.", "r²SCAN+rVV10": 111.0, "PBEsol": 144.0, "LDA": 108.0}, {"member": "n = 2 in 8 formula units, Ti₆Al₂O₁₄F₂", "r²SCAN+rVV10": 64.8, "PBEsol": 77.4, "LDA": 66.6}], "agreement": {"margin": 8.2, "all methods": {"on_each_member's_sign": {"agree": 4, "disagree": 0}, "on_each_pair's_order": {"agree": 6, "disagree": 0}}, "PBEsol against r²SCAN+rVV10": {"on_each_member's_sign": {"agree": 4, "disagree": 0}, "on_each_pair's_order": {"agree": 6, "disagree": 0}, "mean_difference": 55.4, "mean_absolute_difference_as_percent_of_the_mean_size": 31.8, "mean_absolute_difference_in_changes_between_members_as_percent_of_their_mean_size": 39.7}, "LDA against r²SCAN+rVV10": {"on_each_member's_sign": {"agree": 4, "disagree": 0}, "on_each_pair's_order": {"agree": 6, "disagree": 0}, "mean_difference": -13.3, "mean_absolute_difference_as_percent_of_the_mean_size": 8.2, "mean_absolute_difference_in_changes_between_members_as_percent_of_their_mean_size": 14.4}}}, {"quantity": "the gap, in eV", "methods_and_checks": [{"for": ["n = 0"], "about": "DFT in VASP at 0 K, in small ordered cells, from structures that the learned potential PET-MAD proposed. Each functional has its own relaxations, but for the hybrids and any G₀W₀, which are on the r²SCAN+rVV10 structures. Of the checks against measurements that bear on such cells, HSE06 passed 1 and missed none, as the members' records say."}, {"for": ["n = 1 in 16 formula units, Ti₁₅AlO₃₁F", "n = 1 in 8 formula units, Ti₇AlO₁₅F", "n = 2 in 8 formula units, Ti₆Al₂O₁₄F₂"], "about": "DFT in VASP at 0 K, in small ordered cells, from structures that the learned potential PET-MAD proposed. Each functional has its own relaxations, but for the hybrids and any G₀W₀, which are on the r²SCAN+rVV10 structures. Of the checks against measurements that bear on such cells, HSE06 passed 1 and missed none, as the members' records say. A doped cell is one arrangement in one shape of cell, either of which can decide the sign of a change."}], "members": [{"member": "n = 0", "note": "Its own record lists a doubt.", "r²SCAN+rVV10": 2.21, "PBEsol": 1.87, "LDA": 1.84, "HSE06": 3.4, "dielectric-dependent hybrid": 3.0, "G₀W₀": 3.56}, {"member": "n = 1 in 16 formula units, Ti₁₅AlO₃₁F", "note": "Its own record lists a doubt.", "r²SCAN+rVV10": 2.28, "PBEsol": 1.94, "LDA": 1.9, "HSE06": 3.47, "dielectric-dependent hybrid": 3.17}, {"member": "n = 1 in 8 formula units, Ti₇AlO₁₅F", "note": "Its own record lists a doubt.", "r²SCAN+rVV10": 2.43, "PBEsol": 2.07, "LDA": 2.04, "HSE06": 3.65, "dielectric-dependent hybrid": 3.45}, {"member": "n = 2 in 8 formula units, Ti₆Al₂O₁₄F₂", "r²SCAN+rVV10": 2.62, "PBEsol": 2.25, "LDA": 2.21, "HSE06": 3.88, "dielectric-dependent hybrid": 3.9}], "agreement": {"margin": 0.02, "all methods": {"on_each_member's_sign": {"agree": 4, "disagree": 0}, "on_each_pair's_order": {"agree": 6, "disagree": 0}}, "PBEsol against r²SCAN+rVV10": {"on_each_member's_sign": {"agree": 4, "disagree": 0}, "on_each_pair's_order": {"agree": 6, "disagree": 0}, "mean_difference": -0.353, "mean_absolute_difference_as_percent_of_the_mean_size": 14.8, "mean_absolute_difference_in_changes_between_members_as_percent_of_their_mean_size": 8.0}, "LDA against r²SCAN+rVV10": {"on_each_member's_sign": {"agree": 4, "disagree": 0}, "on_each_pair's_order": {"agree": 6, "disagree": 0}, "mean_difference": -0.388, "mean_absolute_difference_as_percent_of_the_mean_size": 16.2, "mean_absolute_difference_in_changes_between_members_as_percent_of_their_mean_size": 9.4}, "HSE06 against r²SCAN+rVV10": {"on_each_member's_sign": {"agree": 4, "disagree": 0}, "on_each_pair's_order": {"agree": 6, "disagree": 0}, "mean_difference": 1.21, "mean_absolute_difference_as_percent_of_the_mean_size": 50.9, "mean_absolute_difference_in_changes_between_members_as_percent_of_their_mean_size": 17.4}, "dielectric-dependent hybrid against r²SCAN+rVV10": {"on_each_member's_sign": {"agree": 4, "disagree": 0}, "on_each_pair's_order": {"agree": 6, "disagree": 0}, "mean_difference": 0.995, "mean_absolute_difference_as_percent_of_the_mean_size": 41.7, "mean_absolute_difference_in_changes_between_members_as_percent_of_their_mean_size": 115.9}}}]}